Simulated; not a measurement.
{"formula": "Y2CuGe6", "space_group": "Amm2", "property": "surface energy and work function", "of": {"face": "(1 0 0)", "terminations": ["CuGe4, with Y2Ge2 at 2.05 Å beneath it as cut", "Y2Ge2, with CuGe4 at 2.05 Å beneath it as cut"]}, "method": {"name": "r²SCAN on a slab", "program": "dft", "known_error": "In our r²SCAN tests, work functions were 0.2 eV too low on average and up to 0.7 (37 faces of 16 crystals), and five elements' mean surface energies within 21% of measurement; compounds' are untested."}, "notes": ["The surface stress is rough: in our test on one face of a metal, it went from 0.8 to 1.9 N/m with the mesh and the thickness.", "The cut breaks 18.7 Y–Ge (3.00 to 3.33 Å), 4.7 Ge–Ge (2.87 Å), 4.7 Y–Cu (3.11 Å) and 2.3 Cu–Ge (2.40 Å) bonds per nm², for the two new faces together.", "The slab's two sides differ, so its energy and stress are their means, and any pair of numbers is in the order of the terminations.", "The slab is bare and stoichiometric. A learned potential (PET-OMat) chose its cut and starting positions, from which r²SCAN relaxed it, with its middle held. A reconstruction may have been missed, and no other thickness was tried.", "The remaining notes are on the crystal's structure and ground state.", "A real form can lie above another if it is made at high pressure or temperature. DFT can also misrank two forms, as r²SCAN puts rutile above anatase, and hcp Co above bcc."], "caution": "The crystal's structure or ground state is in some doubt; see the notes after the results.", "structure": {"cell": {"a": 4.095, "b": 4.008, "c": 21.331}, "sites": [["Y", "2a", 0, 0, 0], ["Y", "2a", 0, 0, 0.3346], ["Cu", "2b", 0.5, 0, 0.5563], ["Ge", "2a", 0, 0, 0.6155], ["Ge", "2a", 0, 0, 0.7307], ["Ge", "2b", 0.5, 0, 0.1162], ["Ge", "2b", 0.5, 0, 0.2319], ["Ge", "2b", 0.5, 0, 0.4479], ["Ge", "2b", 0.5, 0, 0.8767]], "relaxed_in": "r²SCAN", "starting_structure": "a calculated one from the Materials Project", "slab": {"atoms": 27, "thickness_A": 12.3, "surface_cell": {"a": 4.01, "b": 10.85, "gamma": 100.6}}}, "values": {"mean_surface_energy_J_per_m2": 1.15, "work_function_eV": [4.89, 3.72], "mean_tensile_surface_stress_averaged_over_directions_N_per_m": 0.8, "outer_atoms_move_out_from_slab_middle_A": [{"Cu": 0.02, "Ge": {"least": -0.41, "greatest": 0.12}}, {"Y": -0.08, "Ge": {"least": -0.17, "greatest": 0.18}}]}, "ground_state": {"method": "r²SCAN", "program": "dft", "energy_above_hull_meV_per_atom": 67, "magnetic_order": "none"}, "notes_on_the_results": {"notes": ["The remaining notes are on the crystal's structure and ground state.", "The crystal lies 67 meV per atom above another structure of this formula, one built by analogy with a form of Dy₂PdGe₆, in space group Cmce."]}, "run_times": {"this_property": ["The learned potential PET-OMat, first guess at the structure, which DFT may not use (9 atoms): 16 s on 4 vCPUs (AMD EPYC).", "The learned potential PET-OMat, screening and relaxations of candidate slabs, 4 runs (at most 112 atoms): from 26 s (1 face) to 6.6 min (14 faces) on 16 vCPUs, summing to 8.5 min.", "r²SCAN relaxation in a fixed cell, 4 runs (cell with vacuum): from 12 s (9 atoms, 81 k-points, 4 steps) to 3.9 min (54 atoms, 20 k-points, 7 steps) on 16 vCPUs (AMD EPYC), summing to 8.0 min.", "r²SCAN single point, 7 runs: from 28 s (9 atoms, 1,120 k-points) to 2.2 min (27 atoms, 70 k-points, cell with vacuum) on 16 vCPUs (AMD EPYC), summing to 8.2 min.", "r²SCAN single point (9 atoms, 196 k-points, cell with vacuum): 40 s on 4 vCPUs (AMD EPYC).", "Together these used 6.6 vCPU-hours.", "These runs were for 4 cuts of its faces together."]}}